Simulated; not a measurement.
{"formula": "ScGe2TaO8", "space_group": "I-4m2", "property": "piezoelectric response", "method": {"name": "r²SCAN, from the Berry phases and stresses of strained cells, the Born charges and the vibrations at Γ, at 0 K", "program": "dft", "known_error": "In our tests of r²SCAN on three crystals like wurtzite, d₃₃ was 2 to 20% from the measured one, and a soft crystal's coefficients, or those whose electrons' and atoms' parts largely cancel, can be much further off."}, "notes": ["The coefficients are the independent ones of one domain, in Voigt's notation, with x along a and y in the plane of a and b. e is for a held strain, and d for a free crystal. Both change sign in the inverted crystal.", "The values leave out spin–orbit coupling.", "The remaining notes are on the crystal's structure and ground state.", "In a wide-gap oxide of Ti, V, Nb, Ta, Mo or W, the gap in r²SCAN is typically 0 to 15% below the measured edge of absorption, by our tests."], "values": {"largest_longitudinal_e_C_per_m2": 0.57, "largest_longitudinal_d_pC_per_N": 2.9, "largest_shear_d_pC_per_N": 6.6, "size_of_hydrostatic_d_pC_per_N": 0.0, "largest_longitudinal_g_mV_m_per_N": 19.7, "largest_thickness_coupling_k2_percent": 0.6, "largest_shear_thickness_coupling_k2_percent": 2.7, "largest_clamped_film_e31f_C_per_m2": 0.78, "largest_harvesting_figure_GPa": 4.1, "e_C_per_m2": {"e15": -0.62, "e31": -0.24}, "d_pC_per_N": {"d15": -6.6, "d31": -0.8}, "elastic_constants_GPa": {"C11": 383, "C12": 93.9, "C13": 149, "C33": 476, "C44": 92.6, "C66": 45.4}}, "structure": {"cell": {"a": 6.572, "c": 6.209}, "sites": [["Sc", "2a", 0, 0, 0], ["Ge", "2b", 0, 0, 0.5], ["Ge", "2c", 0, 0.5, 0.25], ["Ta", "2d", 0, 0.5, 0.75], ["O", "8i", 0.1965, 0, 0.3125], ["O", "8i", 0.3163, 0, 0.9526]], "relaxed_in": "r²SCAN", "starting_structure": "a calculated one from the Alexandria database"}, "ground_state": {"method": "r²SCAN", "program": "dft", "energy_above_hull_meV_per_atom": 76, "magnetic_order": "none"}, "notes_on_the_results": {"notes": ["The longitudinal e is largest in size along (x, y, z) = (0.82, 0.00, 0.58), at −0.57 C/m². Of that, −0.02 comes from the electrons with the atoms held, and −0.55 from the atoms' shifts.", "A plate's most nearly longitudinal thickness vibration has a coupling k² of up to 0.6%, with the plate's normal along (x, y, z) = (0.82, 0.00, 0.58). Along it, the static permittivity with the cell held is 16.2, and the stiffness against stretching is 372 GPa. A shear thickness vibration's k² is up to 2.7%, with the normal along a. Its motion is along (x, y, z) = (0.00, 0.00, 1.00), with an e of 0.62 C/m² in size and a stiffness at zero field of 92.6 GPa. The static permittivity along that normal is 16.9.", "In a film that its substrate holds in the plane, the transverse coefficient e₃₁,f, which is the charge on its faces for a stretch in the plane, is up to 0.78 C/m² in size, with the film's normal along (x, y, z) = (0.88, 0.00, 0.47). With that normal, e₃₁,f is +0.78 C/m² for a stretch along (x, y, z) = (−0.47, 0.00, 0.88), against +0.32 for one across that. Of the +0.78, +0.01 comes from the electrons with the atoms held, and +0.77 from the atoms' shifts. The harvesting figure e₃₁,f²/ε is up to 4.1 GPa, with the normal along (x, y, z) = (0.88, 0.00, 0.48), where the film's relative permittivity is 16.6.", "In size, the largest longitudinal d is 2.9 pC/N, along (x, y, z) = (0.82, 0.00, 0.58). The largest voltage coefficient g of a plate with electrodes on its faces, which is d over the free crystal's permittivity, both along its normal, is 19.7 mV m/N, along (x, y, z) = (0.80, 0.00, 0.60). The largest shear coefficient of any cut is 6.6 pC/N in size, with the field along a, and the shear in a plane that contains the field. The crystal isn't polar, so an equal pressure on all sides gives no polarisation."]}, "run_times": {"this_property": ["r²SCAN DFPT Γ-point phonons, permittivity and Born charges with their ground state (12 atoms, 4×4×4 k-mesh, further k-points of its own for the field's response): 39 s on 16 vCPUs (Intel Xeon).", "r²SCAN single point with Berry-phase polarisation, 5 runs (12 atoms, 5×5×5 k-mesh): 13 to 17 s each on 4 vCPUs (Intel Xeon), summing to 73 s.", "Together these used 15 vCPU-minutes."]}}